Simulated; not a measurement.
{"formula": "RbCd3Cl7", "space_group": "C2/m", "property": "refractive index and optical absorption", "method": {"name": "r²SCAN+rVV10 by independent particles, moved to HSE06's gap, without excitons, local fields, phonons or spin–orbit coupling", "program": "dft", "known_error": "In our tests on 54 crystals with direct gaps over 1.2 eV, it missed the refractive index measured below the gap by 3% on average, while Abbe numbers were about a quarter too high, and absorption near the edge was often only half the measured."}, "notes": ["The onsets share the error of HSE06's gap. In our tests on 31 oxides and halides of Zn, Cd, Ga, In, Ge, Sn or Sb, HSE06's gap was nearly always narrower than the measured one, by 0.55 eV on average.", "The remaining notes are on the crystal's structure and ground state.", "The gap of a halide in r²SCAN+rVV10 is typically 25 to 35% too narrow, by our tests."], "caution": "The crystal's structure or ground state is in some doubt; see the notes after the results.", "structure": {"cell": {"a": 8.983, "b": 9.464, "c": 6.563, "beta": 101.48}, "sites": [["Rb", "2a", 0, 0, 0], ["Cd", "2b", 0, 0.5, 0], ["Cd", "4h", 0, 0.2809, 0.5], ["Cl", "2c", 0, 0, 0.5], ["Cl", "4i", 0.3469, 0, 0.2941], ["Cl", "8j", 0.1608, 0.2998, 0.2227]], "relaxed_in": "r²SCAN+rVV10", "starting_structure": "a calculated one from the Alexandria database"}, "values": {"refractive_index_at_long_wavelengths": 1.85, "electronic_permittivity": 3.42, "refractive_index_at_589_nm": 1.89, "refractive_index_at_589_nm_by_polarisation": {"at 42° from a": 1.84, "at 31° from c": 1.9, "along b": 1.92}, "birefringence_at_long_wavelengths": 0.069, "birefringence_at_589_nm": 0.078, "abbe_number": 32, "onset_of_direct_absorption_at_1_per_μm_eV": 4.24, "onset_above_band_gap_eV": 0.25, "onset_of_direct_absorption_at_10_per_μm_eV": 5.05, "direct_absorption_at_589_nm_per_μm": 0, "efficiency_of_an_ideal_solar_cell_0.5_μm_thick_by_direct_absorption_percent": 0.0}, "ground_state": {"method": "r²SCAN+rVV10", "program": "dft", "energy_above_hull_meV_per_atom": 56, "magnetic_order": "none"}, "notes_on_the_results": {"notes": ["Every transition is moved up by 0.76 eV, which makes the least direct gap 4.01 eV, as in HSE06. That is also its band gap, to within 0.02 eV.", "The transition across r²SCAN+rVV10's least direct gap, at Γ, is weak: its Kane energy 2|p|²/m is 0.27 eV, as a mean over polarisations. The first transition at that point whose mean Kane energy is 1 eV or more lies 0.18 eV higher.", "Some polarisation reaches 1 per μm at 4.20 eV, and at 4.52 eV all of them do, a spread of 0.33 eV. The first polarisation lies perpendicular to the bc plane and the last along c, 89° apart.", "Up to 11 eV, the mean ε₂, smoothed by 0.1 eV, has peaks of 3.3 at 6.9 eV and 4.0 at 8.5 eV.", "The remaining notes are on the crystal's structure and ground state.", "The crystal's relaxation moved far from the starting structure."]}, "run_times": {"this_property": ["HSE06 single point with band energies (11 atoms, 3×3×3 k-mesh, bands at 6 k-points): 20 s on 16 vCPUs (Intel Xeon).", "r²SCAN+rVV10 single point with independent-particle optics (11 atoms, 75 k-points, 110 bands, k·p interpolation between the k-points): 73 s on 4 vCPUs (Intel Xeon).", "r²SCAN+rVV10 single point with independent-particle optics (11 atoms, 75 k-points, 1 k-point for the optics, 23 empty bands): 37 s on 4 vCPUs (Intel Xeon).", "Together these used 13 vCPU-minutes."]}}